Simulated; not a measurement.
{"formula": "NaBa3FeO6", "space_group": "R-3c", "property": "altermagnetism and spin splitting", "method": {"name": "r²SCAN+U (U = 2.5 eV on Fe)", "program": "dft", "known_error": "Its classing of a given order agreed with a second analysis for all 137 antiferromagnets in our tests, and r²SCAN overstated the largest splitting by 40% in the one metal that we set against photoemission (Yang et al., arXiv:2405.12575)."}, "notes": ["The remaining notes are on the crystal's structure and ground state.", "In our tests on oxides, the gap in r²SCAN with a U missed measured ones by 0.5 eV on average, and was about as often too wide as too narrow.", "r²SCAN+U can choose the wrong magnetic order, or give one to a crystal that really has none."], "structure": {"cell": {"a": 10.019, "c": 11.745}, "sites": [["Na", "6a", 0, 0, 0.25], ["Ba", "18e", 0.3561, 0, 0.25], ["Fe", "6b", 0, 0, 0], ["O", "36f", 0.0142, 0.1611, 0.4043]], "relaxed_in": "r²SCAN+U (U = 2.5 eV on Fe)", "starting_structure": "a guess, made by putting other elements into another crystal's structure, and relaxing or resizing it with learned potentials"}, "values": {"is_altermagnet": true, "largest_spin_moment_within_a_sphere_μB": 2.85, "wave_type": "g", "mean_splitting_in_the_top_1_eV_of_filled_states_eV": 0.013, "mean_splitting_in_the_bottom_1_eV_of_empty_states_eV": 0.003, "largest_splitting_in_those_filled_states_eV": 0.074, "is_clearly_below_other_sorts_of_order": true, "best_other_order_less_best_altermagnet_meV_per_magnetic_atom": 1.9}, "ground_state": {"method": "r²SCAN+U", "program": "dft", "energy_above_hull_meV_per_atom": 0, "magnetic_order": "antiferromagnetic"}, "notes_on_the_results": {"notes": ["In the calculated order, spins are opposed in all of the Fe–Fe pairs at 5.87 Å and in all at 6.11 Å. The real crystal's pattern can be another.", "It is an altermagnet, of g-wave type. No translation or inversion takes one spin's atoms to the other's, but a twofold rotation does. So the two spins' bands are split, with a sign that changes across four surfaces through Γ. Of the orders that were searched, the best that isn't an altermagnet lies 1.9 meV per Fe higher. That compares the best order of each sort on the structure and k-points of the search's rougher runs, and so leaves out what each gains by relaxing. An order that alternates from cell to cell is no altermagnet. For each of the 3 distinct ways to double the cell, the one that is most like this order was also run, with no atom moved from this order's own relaxed structure. The lowest of those, which alternates across the (101) planes, lies 1.9 meV per Fe higher. The energy that is given for the best other order counts the lowest of the doubled cells too.", "The splittings leave out spin–orbit coupling, and are between each band and the same band of the other spin at its k-point. A mean splitting is over a mesh of 251 k-points that is skewed to keep off the planes where symmetry allows no splitting. The largest splitting found in the top 1 eV of the filled states is 0.074 eV, between −0.82 and −0.75 eV from the valence top, at a point near k = (0.18, 0.41, 0.71). Bands are paired in order of energy, which understates a splitting where they cross. Here k is in the reciprocal axes of the conventional cell."]}, "run_times": {"this_property": ["r²SCAN+U single point with band energies (22 atoms, 128 k-points, bands at 125 k-points, spin-polarised): 49 s on 16 vCPUs (Intel Xeon).", "r²SCAN+U single point, 4 runs (spin-polarised): from 12 s (22 atoms, 128 k-points) to 83 s (44 atoms, 64 k-points) on 16 vCPUs (Intel Xeon), summing to 2.8 min.", "Together these used 57 vCPU-minutes."]}}